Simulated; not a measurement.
{"formula": "BaCoIrO6", "space_group": "P312", "property": "relaxed structure and formation energy", "method": {"name": "r²SCAN+U (U = 2.3 eV on Co)", "program": "dft", "known_error": "On oxides and halides with a U in our tests, it missed measured formation enthalpies by 0.03 eV per atom and volumes by 1% on average. Its competing phases and elements may have used any of our builds. Put on one zero, their energies agreed within 0.13 meV per atom in nine of ten, but about one magnetic run in fifty ended in another state."}, "notes": ["A learned potential took the relaxation's first steps, and DFT finished it. No distortion of lower symmetry was looked for, except any that an order of spins or orbitals brings, so the crystal may be unstable against one.", "The hull is built from a list of measured and predicted phases of these elements, in the same method. Most of those were relaxed by a learned potential and then loosely by DFT, which in a few left the potential's cell as it was.", "The energies of the metals with a U, and of O₂, F₂ and Cl₂, each have a shift that is fitted to measured formation enthalpies.", "The formation energy is relative to bcc Ba, Co's fitted energy, fcc Ir and O₂'s fitted energy.", "Our list of phases has no other structure of this formula, so none was compared.", "Its gap is called direct or indirect in the zone of the magnetic cell, which is twice as large as the crystal's primitive cell and folds its bands.", "The calculation leaves out spin–orbit coupling, which may narrow its gap.", "r²SCAN+U can choose the wrong magnetic order, or give one to a crystal that really has none."], "caution": "Some of these results are doubtful; see the notes after them.", "structure": {"cell": {"a": 5.079, "c": 5.667}, "sites": [["Ba", "1a", 0, 0, 0], ["Co", "1d", "1/3", "2/3", 0.5], ["Ir", "1f", "2/3", "1/3", 0.5], ["O", "6l", 0.0044, 0.397, 0.6874]], "relaxed_in": "r²SCAN+U (U = 2.3 eV on Co)", "before_relaxation": {"source": "a calculated one from the Alexandria database", "space_group": "P312", "cell": {"a": 5.149, "c": 5.694}, "sites": [["Ba", "1a", 0, 0, 0], ["Co", "1d", "1/3", "2/3", 0.5], ["Ir", "1f", "2/3", "1/3", 0.5], ["O", "6l", 0.0066, 0.4019, 0.689]]}}, "values": {"formation_energy_eV_per_atom": -1.462, "energy_above_hull_meV_per_atom": 40, "band_gap_eV": 0.26, "gap_is_direct": false, "least_direct_gap_eV": 0.35, "density_g_per_cm3": 6.36, "volume_Å3_per_atom": 14.07, "magnetic_order": "antiferromagnetic", "kind_of_order_is_decided_in_this_method": true, "net_moment_μB_per_formula_unit": 0.0, "dimensions_of_bonding": 3, "is_polar": false, "nearest_neighbours_Å": {"Co–O": 1.87, "Ir–O": 1.9, "Ba–O": 2.68}, "neighbours": {"Ba": "6 O at 2.68 Å [BaO₆ octahedron, angles 81 to 100°; 6 more O at 3.55 Å]", "Co": "6 O at 1.87 Å [CoO₆ octahedron, angles 79 to 101°]", "Ir": "6 O at 1.90 Å [IrO₆ octahedron, angles 77 to 101°]", "O": "1 Co at 1.87 Å, 1 Ir at 1.90 Å (Co–O–Ir 102°) and 1 Ba at 2.68 Å"}, "shortest_distances_of_other_pairs_Å": {"Co–Ir": 2.93}, "lowest_mixture_of_other_formulas": [{"formula": "Ba4Ir6O19", "space_group": "I23", "share_of_atoms": 0.322, "formation_energy_eV_per_atom": -1.671, "structure_is_by_analogy": true}, {"formula": "Ba3Ir2O9", "space_group": "R-3c", "share_of_atoms": 0.311, "formation_energy_eV_per_atom": -2.007, "structure_is_from": "Alexandria"}, {"formula": "Co3O4", "space_group": "Fd-3m", "share_of_atoms": 0.259, "formation_energy_eV_per_atom": -1.309, "structure_is_from": "the Materials Project"}, {"formula": "O2", "share_of_atoms": 0.107}], "energy_above_that_mixture_meV_per_atom": 40}, "notes_on_the_results": {"notes": ["Through its 6 O, Ba shares corners with 6 Co and 6 Ir. Through its 6 O, Co shares edges with 3 Ir, and corners with 6 Ba. Through its 6 O, Ir shares edges with 3 Co, and corners with 6 Ba.", "In its magnetic order, a distortion strains the crystal by up to 0.6% and shifts atoms by up to 0.01 Å, which is averaged out in the structure that is given.", "Occupations of the d shells' natural orbitals, out of 1 for each spin, with U = 2.3 eV on Co: Co, majority 0.99, 0.94 × 2, 0.37 × 2 and minority 0.99, 0.93 × 2, 0.38, 0.37.", "Its bands and formation energy have no values with spin–orbit coupling, since the further runs for that didn't find the crystal's magnetic state again. Those runs have no gap, with the coupling or without it.", "Where a spin is spread over several atoms, as here, the gap in r²SCAN+U was mostly from a tenth to nearly all of HSE06's in our tests."]}, "run_times": {"relaxation_and_ground_state": ["The learned potential PET-OMat, first guess at the structure, which DFT may not use (9 atoms): 11 s on 4 vCPUs (AMD EPYC).", "r²SCAN+U single point, 14 runs: from 9 s (9 atoms, 180 k-points, light settings) to 71 s (9 atoms, 180 k-points, spin-polarised, light settings) on 4 vCPUs (AMD EPYC), summing to 6.3 min.", "r²SCAN+U single point, 14 runs (spin-polarised): from 14 s (18 atoms, 147 k-points, light settings) to 83 s (18 atoms, 144 k-points, light settings) on 16 vCPUs (AMD EPYC), summing to 8.9 min.", "r²SCAN+U relaxation, 14 runs (spin-polarised): from 11 s (9 atoms, 448 k-points, 2 steps) to 3.2 min (18 atoms, 336 k-points, 11 steps) on 16 vCPUs (AMD EPYC), summing to 14 min.", "r²SCAN+U single point, 4 runs (9 atoms, spin-polarised): from 23 s (81 k-points) to 2.1 min (324 k-points, light settings) on 4 vCPUs (AMD EPYC), summing to 4.9 min.", "r²SCAN+U search for the lowest filling of the orbitals (9 atoms, 3×3×3 k-mesh, spin-polarised, light settings): 86 s on 4 vCPUs (AMD EPYC).", "r²SCAN+U single point with band energies, 4 runs (18 atoms, spin-polarised): from 24 s (45 k-points, bands at 13 k-points) to 1.8 min (360 k-points, bands at 158 k-points) on 16 vCPUs (AMD EPYC), summing to 4.9 min.", "r²SCAN+U+SOC single point with band energies, 2 runs (18 atoms, 45 k-points): 3.2 min (bands at 13 k-points) and 11 min (with a search for the band edges over many further k-points) on 16 vCPUs (AMD EPYC).", "Together these used 12 vCPU-hours."]}}